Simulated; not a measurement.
{"material": "AuGa₂ on 6H-SiC(000-1)", "family": "contacts to silicon carbide", "design": {"semiconductor": "6H-SiC", "face": "(000-1)", "contact": "AuGa2"}, "name": "AuGa₂ on 6H-SiC(000-1)", "semiconductor": "6H-SiC", "semiconductor_face": "(000-1)", "contact": "AuGa2", "contact_structure": "fluorite type", "contact_space_group": "Fm-3m", "spin": "none, so any magnetic order is left out", "terminating_element": null, "segregated_element": null, "method": "Periodic cells of alternating semiconductor and contact, each with two interfaces and its own orientation of the contact, which takes the strain. The learned potential PET-MAD chose each cell's endings and arrangement. Our DFT code then relaxed all but the semiconductor's middle in r²SCAN (PAW, 480 eV). A barrier joins r²SCAN's Fermi level to the bulk's HSE06 band edges through the electrostatic potential in that middle, with spin–orbit coupling in the valence edge. It is the named face's, and the interface energy is the mean of that face's and the opposite one's. The interface energy is against the bulk semiconductor and the strained contact, whose strain energy is the learned potential's, at the chemical potentials given, which are in the middle of any range that is left free, and against the pure element for any added atoms. That with no reservoir has each cell at the potentials that favour it least, of those that the two crystals allow. A relaxation has settled once its forces are under 0.12 eV/Å and the next step promises under 0.03 eV, or once they are under 0.35 eV/Å and two steps have gained under 0.03 eV.", "check_against_measurements": {"summary": "This method failed its comparison with measurements on such contacts. Against 8 published barriers of cleanly laid or reacted contacts on bare 6H-SiC, it was 0.39 eV off (root mean square), and 0.18 eV too high on average. Seven more, on oxygen-covered 3C-SiC, were 0.71 eV too low. Over all 15, the difference between two contacts was 0.51 eV off, which is worse than the 0.41 eV of predicting none, and had the right sign in only 12 of 23 pairs that differ by 0.2 eV or more. Most compounds, and interface energies, are unchecked. The calculated gaps are 0.11 to 0.14 eV under the measured ones in Hara's thesis (Kyoto University). So these values are this method's, and aren't known to be a real contact's.", "properties": {}}, "notes": ["with one cell, the barrier is that of the arrangement found, and another search could give a different one", "on this polar face the barrier is rough, as the potential's slope in the semiconductor's middle is followed in a straight line to the face", "every interface is clean and at 0 K; the search lets the outer 3 to 4 Å of each crystal mix, which for a reactive metal can take up most or all of the contact, as that may be only 11 Å thick", "the search is short and can miss the lowest arrangement, and the barriers have no image lowering or band bending", "the k-mesh is shifted to leave out the zone's centre, so states at a band's very edge aren't sampled; a negative barrier means that the Fermi level lies in the band, and its size is rough", "VASP supplied the band edges' small steps from the k-mesh to the true extrema, and the spin–orbit shift", "the search could add or remove outer atoms, so the element that meets the contact needn't be the one that usually ends this face"], "electron_barrier_eV": 2.17, "hole_barrier_eV": 0.74, "hse06_band_gap_eV": 2.91, "interface_energy_J_per_m2": 1.48, "interface_energy_with_no_reservoir_J_per_m2": 1.5, "values_are": "means over the cells", "cells_without_a_result": 0, "barrier_standard_error_eV": 0.27, "barrier_standard_error_is": "from the 0.27 eV by which such a contact's cells usually scatter", "chemical_potentials_against_the_elements_eV": {"Si": -0.36, "C": -0.36, "Au": -0.34, "Ga": -0.17}, "cells": [{"contact_face": "(111)", "contact_strains_percent": [-5.6, -5.6], "area_angstrom2": 57.4, "formula": "C63Au15Ga31Si63", "electron_barrier_eV": 2.17, "hole_barrier_eV": 0.74, "interface_energy_J_per_m2": 1.48, "rough_electron_barrier_at_the_opposite_face_eV": 1.19, "k_mesh": [4, 4, 1], "largest_force_eV_per_angstrom": 0.067, "relaxation_settled": true, "thickest_mixed_layer_angstrom": 0.0, "contact_atoms": 46, "contact_atoms_over_3.6_angstrom_from_the_semiconductors": 32, "structure_from_the_learned_potential": {"lattice_angstrom": [[6.153, 5.329, 0.0], [-7.692, 2.664, 0.0], [-0.94, -2.577, 37.767]], "species": ["Ga", "Ga", "Ga", "Ga", "Au", "Au", "Au", "Ga", "Ga", "Ga", "Ga", "Si", "Si", "Si", "Si", "Si", "Si", "Si", "C", "C", "C", "C", "C", "C", "C", "Si", "Si", "Si", "Si", "Si", "Si", "Si", "C", "C", "C", "C", "C", "C", "C", "Si", "Si", "Si", "Si", "Si", "Si", "Si", "C", "C", "C", "C", "C", "C", "C", "Si", "Si", "Si", "Si", "Si", "Si", "Si", "C", "C", "C", "C", "C", "C", "C", "Si", "Si", "Si", "Si", "Si", "Si", "Si", "C", "C", "C", "C", "C", "C", "C", "Si", "Si", "Si", "Si", "Si", "Si", "Si", "C", "C", "C", "C", "C", "C", "C", "Si", "Si", "Si", "Si", "Si", "Si", "Si", "C", "C", "C", "C", "C", "C", "C", "Si", "Si", "Si", "Si", "Si", "Si", "Si", "C", "C", "C", "C", "C", "C", "C", "Si", "Si", "Si", "Si", "Si", "Si", "Si", "C", "C", "C", "C", "C", "C", "C", "Ga", "Ga", "Ga", "Ga", "Ga", "Ga", "Ga", "Au", "Au", "Au", "Au", "Ga", "Ga", "Ga", "Ga", "Ga", "Ga", "Ga", "Ga", "Au", "Au", "Au", "Au", "Ga", "Ga", "Ga", "Ga", "Ga", "Ga", "Ga", "Ga", "Au", "Au", "Au", "Au"], "cartesian_positions_angstrom": [[-2.251, 4.928, -14.792], [-5.399, 2.248, -14.73], [1.495, 3.683, -14.844], [-1.513, 0.928, -14.62], [-3.327, 2.008, -12.956], [4.509, 4.11, -12.976], [0.366, 1.918, -12.972], [-4.594, 4.441, -12.717], [-0.616, 7.268, -12.701], [1.937, 4.839, -12.708], [-1.393, 3.879, -12.714], [4.599, 4.404, -10.475], [-3.101, 1.81, -10.47], [0.046, 1.789, -10.474], [-0.023, 7.101, -10.356], [-1.522, 4.426, -10.352], [1.542, 4.465, -10.349], [-4.611, 4.441, -10.308], [-1.535, 0.891, -9.882], [0.022, 3.543, -9.75], [1.538, 6.246, -9.754], [-1.562, 6.206, -9.754], [-3.068, 3.549, -9.732], [3.078, 3.562, -9.736], [-6.159, 3.552, -9.738], [-1.537, 0.891, -7.932], [1.54, 6.231, -7.867], [0.01, 3.548, -7.865], [-1.549, 6.215, -7.868], [3.082, 3.558, -7.854], [-3.074, 3.548, -7.852], [-6.158, 3.557, -7.855], [3.085, 5.342, -7.263], [-1.531, 2.654, -7.26], [6.141, 5.331, -7.263], [0.0, 5.331, -7.256], [-4.618, 2.67, -7.237], [-3.077, 5.326, -7.237], [1.544, 2.667, -7.237], [-4.616, 2.666, -5.345], [-3.075, 5.329, -5.345], [-1.535, 2.659, -5.355], [0.001, 5.33, -5.354], [-0.005, 0.002, -5.356], [1.54, 2.667, -5.345], [3.082, 5.335, -5.356], [-6.156, 3.553, -4.721], [3.079, 3.556, -4.721], [-3.074, 3.55, -4.721], [-1.536, 6.219, -4.723], [-1.538, 0.888, -4.72], [-0.001, 3.554, -4.723], [1.54, 6.216, -4.723], [-6.153, 3.553, -2.831], [3.077, 3.553, -2.831], [-3.077, 3.553, -2.831], [-1.538, 6.217, -2.831], [-1.538, 0.888, -2.831], [0.0, 3.553, -2.831], [1.538, 6.217, -2.831], [0.0, 1.776, -2.204], [1.538, 4.441, -2.204], [-4.615, 4.441, -2.204], [4.615, 4.441, -2.204], [-3.077, 1.776, -2.204], [-1.538, 4.441, -2.204], [0.0, 7.105, -2.204], [0.0, 1.776, -0.317], [1.538, 4.441, -0.317], [-4.615, 4.441, -0.317], [4.615, 4.441, -0.317], [-3.077, 1.776, -0.317], [-1.538, 4.441, -0.317], [0.0, 7.105, -0.317], [-4.615, 2.664, 0.307], [-3.077, 5.329, 0.307], [-1.538, 2.664, 0.307], [0.0, 5.329, 0.307], [0.0, 0.0, 0.307], [1.538, 2.664, 0.307], [3.077, 5.329, 0.307], [-4.615, 2.664, 2.2], [-3.077, 5.329, 2.2], [-1.538, 2.664, 2.2], [0.0, 5.329, 2.2], [0.0, 0.0, 2.2], [1.538, 2.664, 2.2], [3.077, 5.329, 2.2], [0.0, 1.776, 2.831], [1.538, 4.441, 2.831], [-4.615, 4.441, 2.831], [4.615, 4.441, 2.831], [-3.077, 1.776, 2.831], [-1.538, 4.441, 2.831], [0.0, 7.105, 2.831], [0.002, 1.775, 4.725], [1.537, 4.44, 4.724], [-4.616, 4.438, 4.725], [4.616, 4.439, 4.722], [-3.077, 1.773, 4.723], [-1.541, 4.439, 4.725], [0.001, 7.104, 4.723], [-6.153, 3.548, 5.352], [3.076, 3.552, 5.343], [-3.08, 3.546, 5.348], [-1.537, 6.217, 5.345], [-1.537, 0.885, 5.344], [-0.002, 3.552, 5.346], [1.538, 6.217, 5.349], [3.077, 3.551, 7.238], [-1.537, 0.884, 7.239], [-1.534, 6.216, 7.242], [-0.001, 3.551, 7.244], [1.538, 6.219, 7.249], [-3.084, 3.542, 7.248], [-6.154, 3.546, 7.253], [-3.072, 5.323, 7.836], [1.538, 2.661, 7.849], [3.078, 5.33, 7.857], [0.004, 5.329, 7.862], [-1.54, 2.656, 7.855], [-0.005, -0.002, 7.871], [-4.623, 2.657, 7.893], [-3.073, 5.321, 9.732], [3.081, 5.322, 9.763], [1.537, 2.67, 9.755], [-1.54, 2.66, 9.762], [0.006, 5.332, 9.778], [-0.003, -0.003, 9.789], [-4.624, 2.655, 9.831], [3.087, 3.536, 10.306], [-1.533, 6.213, 10.347], [-0.003, 3.562, 10.33], [-3.08, 3.55, 10.338], [-1.543, 0.885, 10.396], [1.546, 6.199, 10.417], [-6.168, 3.562, 10.392], [-1.682, 6.042, 12.346], [-2.884, 3.696, 12.319], [-0.154, 3.451, 12.362], [3.24, 3.66, 12.327], [1.751, 5.804, 12.411], [1.257, 1.235, 12.356], [-1.554, 0.901, 12.432], [-3.186, 1.961, 14.204], [-1.419, 7.807, 14.185], [0.048, 5.194, 14.276], [-4.657, 4.442, 14.069], [1.566, 3.385, 15.357], [-2.43, 4.936, 15.353], [-1.943, 0.261, 15.59], [-5.398, 2.184, 15.5], [-3.093, 2.42, 16.94], [0.452, 0.973, 16.842], [-0.073, 5.07, 16.953], [3.614, 3.687, 17.096], [-5.472, 1.957, 18.106], [-1.752, 0.608, 18.263], [-2.409, 4.67, 18.041], [1.31, 3.129, 18.046], [-0.969, 2.866, 19.121], [-4.704, 4.145, 19.174], [2.071, 5.385, 19.187], [-1.64, 6.884, 19.178], [-5.512, 1.916, 20.84], [-1.791, 0.589, 20.865], [-2.439, 4.704, 20.738], [1.405, 3.152, 20.751], [-1.708, 6.876, 21.888], [2.079, 5.362, 21.894], [-4.682, 4.132, 21.877], [-0.955, 2.863, 21.702]]}, "structure_relaxed_in_r2scan": {"lattice_angstrom": [[6.153, 5.329, 0.0], [-7.692, 2.664, 0.0], [-0.943, -2.574, 37.776]], "species": ["Ga", "Ga", "Ga", "Ga", "Au", "Au", "Au", "Ga", "Ga", "Ga", "Ga", "Si", "Si", "Si", "Si", "Si", "Si", "Si", "C", "C", "C", "C", "C", "C", "C", "Si", "Si", "Si", "Si", "Si", "Si", "Si", "C", "C", "C", "C", "C", "C", "C", "Si", "Si", "Si", "Si", "Si", "Si", "Si", "C", "C", "C", "C", "C", "C", "C", "Si", "Si", "Si", "Si", "Si", "Si", "Si", "C", "C", "C", "C", "C", "C", "C", "Si", "Si", "Si", "Si", "Si", "Si", "Si", "C", "C", "C", "C", "C", "C", "C", "Si", "Si", "Si", "Si", "Si", "Si", "Si", "C", "C", "C", "C", "C", "C", "C", "Si", "Si", "Si", "Si", "Si", "Si", "Si", "C", "C", "C", "C", "C", "C", "C", "Si", "Si", "Si", "Si", "Si", "Si", "Si", "C", "C", "C", "C", "C", "C", "C", "Si", "Si", "Si", "Si", "Si", "Si", "Si", "C", "C", "C", "C", "C", "C", "C", "Ga", "Ga", "Ga", "Ga", "Ga", "Ga", "Ga", "Au", "Au", "Au", "Au", "Ga", "Ga", "Ga", "Ga", "Ga", "Ga", "Ga", "Ga", "Au", "Au", "Au", "Au", "Ga", "Ga", "Ga", "Ga", "Ga", "Ga", "Ga", "Ga", "Au", "Au", "Au", "Au"], "cartesian_positions_angstrom": [[-2.358, 4.896, -14.748], [-5.419, 2.264, -14.7], [1.526, 3.649, -14.786], [-1.535, 0.936, -14.616], [-3.348, 2.044, -12.947], [4.485, 4.118, -12.962], [0.391, 1.878, -12.959], [-4.576, 4.451, -12.708], [-0.639, 7.252, -12.663], [1.918, 4.891, -12.695], [-1.343, 3.821, -12.703], [4.601, 4.408, -10.464], [-3.096, 1.811, -10.46], [0.045, 1.783, -10.466], [-0.018, 7.094, -10.34], [-1.522, 4.433, -10.351], [1.541, 4.461, -10.347], [-4.61, 4.445, -10.318], [-1.533, 0.892, -9.886], [0.021, 3.542, -9.759], [1.544, 6.242, -9.757], [-1.56, 6.208, -9.752], [-3.065, 3.552, -9.74], [3.078, 3.565, -9.741], [-6.154, 3.55, -9.744], [-1.534, 0.891, -7.925], [1.543, 6.231, -7.864], [0.011, 3.548, -7.866], [-1.548, 6.214, -7.863], [3.082, 3.56, -7.857], [-3.071, 3.55, -7.856], [-6.156, 3.555, -7.857], [3.086, 5.341, -7.262], [-1.53, 2.656, -7.261], [6.145, 5.332, -7.261], [0.002, 5.331, -7.258], [-4.615, 2.67, -7.24], [-3.078, 5.327, -7.238], [1.544, 2.666, -7.24], [-4.616, 2.666, -5.346], [-3.076, 5.328, -5.345], [-1.535, 2.659, -5.355], [0.001, 5.329, -5.353], [-0.006, 0.002, -5.355], [1.54, 2.666, -5.346], [3.082, 5.334, -5.356], [-6.156, 3.553, -4.724], [3.078, 3.556, -4.724], [-3.074, 3.55, -4.724], [-1.537, 6.219, -4.726], [-1.537, 0.889, -4.723], [-0.0, 3.553, -4.726], [1.54, 6.217, -4.726], [-6.153, 3.553, -2.831], [3.077, 3.553, -2.831], [-3.077, 3.553, -2.831], [-1.538, 6.217, -2.831], [-1.538, 0.888, -2.831], [0.0, 3.553, -2.831], [1.538, 6.217, -2.831], [0.0, 1.776, -2.204], [1.538, 4.441, -2.204], [-4.615, 4.441, -2.204], [4.615, 4.441, -2.204], [-3.077, 1.776, -2.204], [-1.538, 4.441, -2.204], [0.0, 7.105, -2.204], [0.0, 1.776, -0.317], [1.538, 4.441, -0.317], [-4.615, 4.441, -0.317], [4.615, 4.441, -0.317], [-3.077, 1.776, -0.317], [-1.538, 4.441, -0.317], [0.0, 7.105, -0.317], [-4.615, 2.664, 0.307], [-3.077, 5.329, 0.307], [-1.538, 2.664, 0.307], [0.0, 5.329, 0.307], [0.0, 0.0, 0.307], [1.538, 2.664, 0.307], [3.077, 5.329, 0.307], [-4.615, 2.664, 2.2], [-3.077, 5.329, 2.2], [-1.538, 2.664, 2.2], [0.0, 5.329, 2.2], [0.0, 0.0, 2.2], [1.538, 2.664, 2.2], [3.077, 5.329, 2.2], [0.0, 1.776, 2.831], [1.538, 4.441, 2.831], [-4.615, 4.441, 2.831], [4.615, 4.441, 2.831], [-3.077, 1.776, 2.831], [-1.538, 4.441, 2.831], [0.0, 7.105, 2.831], [0.001, 1.774, 4.723], [1.538, 4.44, 4.722], [-4.616, 4.438, 4.723], [4.616, 4.438, 4.721], [-3.076, 1.774, 4.722], [-1.539, 4.438, 4.724], [0.001, 7.104, 4.722], [-6.153, 3.548, 5.35], [3.076, 3.551, 5.342], [-3.079, 3.548, 5.347], [-1.536, 6.216, 5.344], [-1.537, 0.884, 5.343], [0.0, 3.551, 5.345], [1.539, 6.217, 5.347], [3.078, 3.549, 7.231], [-1.536, 0.883, 7.233], [-1.532, 6.216, 7.236], [0.001, 3.551, 7.236], [1.538, 6.219, 7.241], [-3.083, 3.541, 7.241], [-6.153, 3.545, 7.246], [-3.071, 5.323, 7.836], [1.539, 2.659, 7.85], [3.078, 5.329, 7.85], [0.006, 5.327, 7.861], [-1.538, 2.656, 7.848], [-0.003, -0.003, 7.869], [-4.622, 2.656, 7.89], [-3.072, 5.323, 9.722], [3.08, 5.325, 9.746], [1.542, 2.667, 9.748], [-1.538, 2.66, 9.742], [0.008, 5.33, 9.766], [0.001, -0.0, 9.777], [-4.622, 2.656, 9.821], [3.088, 3.541, 10.315], [-1.532, 6.214, 10.348], [-0.003, 3.556, 10.335], [-3.075, 3.552, 10.337], [-1.543, 0.887, 10.38], [1.546, 6.201, 10.411], [-6.163, 3.56, 10.395], [-1.634, 6.049, 12.33], [-2.878, 3.692, 12.297], [-0.172, 3.452, 12.35], [3.239, 3.675, 12.312], [1.753, 5.796, 12.382], [1.273, 1.263, 12.342], [-1.556, 0.918, 12.409], [-3.159, 1.993, 14.203], [-1.461, 7.83, 14.152], [0.037, 5.199, 14.247], [-4.625, 4.485, 14.05], [1.569, 3.411, 15.306], [-2.409, 4.911, 15.369], [-1.915, 0.318, 15.636], [-5.417, 2.176, 15.446], [-3.096, 2.409, 16.939], [0.46, 0.986, 16.822], [-0.07, 5.047, 16.913], [3.633, 3.667, 17.039], [-5.49, 1.956, 18.052], [-1.756, 0.602, 18.304], [-2.397, 4.655, 18.082], [1.316, 3.152, 18.067], [-0.944, 2.848, 19.198], [-4.72, 4.147, 19.177], [2.056, 5.416, 19.205], [-1.622, 6.873, 19.218], [-5.534, 1.924, 20.784], [-1.808, 0.574, 20.88], [-2.446, 4.689, 20.749], [1.371, 3.16, 20.754], [-1.698, 6.874, 21.917], [2.034, 5.382, 21.906], [-4.711, 4.13, 21.867], [-0.99, 2.835, 21.869]]}}], "run_times": ["structure search with the learned potential PET-MAD (172 atoms): 859 s on 16 vCPUs (AMD EPYC).", "r²SCAN relaxation in our DFT code (172 atoms): 111 s on 16 vCPUs (Intel Xeon).", "r²SCAN single point in our DFT code (172 atoms): 431 s on 16 vCPUs (AMD EPYC)."]}